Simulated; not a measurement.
{"formula": "Pd7P3", "space_group": "R-3", "property": "electric field gradients and quadrupole couplings", "method": {"name": "r²SCAN", "program": "dft", "known_error": "In our tests on 74 crystals, 83 quadrupole couplings of various elements lay typically 10% from the measured ones, and within 25% four times in five, though small ones can be far off."}, "notes": ["The gradients are for atoms at rest. Vzz is the tensor's principal value of largest size. A site's number counts its element's sites in the structure's order."], "caution": "Some of these results are doubtful; see the notes after them.", "structure": {"cell": {"a": 11.984, "c": 7.126}, "sites": [["Pd", "6c", 0, 0, 0.1989], ["Pd", "18f", 0.0307, 0.2364, 0.3818], ["Pd", "18f", 0.072, 0.5736, 0.6516], ["P", "18f", 0.0089, 0.1931, 0.7177]], "relaxed_in": "r²SCAN", "starting_structure": "a calculated one from the Materials Project"}, "values": {"sites": {"Pd1": {"Vzz_1e21_V_per_m2": null}, "Pd2": {"Vzz_1e21_V_per_m2": null}, "Pd3": {"Vzz_1e21_V_per_m2": null}, "P": {"Vzz_1e21_V_per_m2": 2.02, "asymmetry": 0.7, "Vzz_axis": "at 79° to its shortest bond (to Pd)"}}}, "ground_state": {"method": "r²SCAN", "program": "dft", "energy_above_hull_meV_per_atom": 5, "magnetic_order": "none"}, "notes_on_the_results": {"notes": ["In 10²¹ V/m², Vzz comes out as −7.15 (asymmetry 0.00) at Pd1, +2.6 (asymmetry 0.98) at Pd2 and −6.84 (asymmetry 0.52) at Pd3. That isn't given as a value, since it's what is left of large parts that cancel, on which our codes have disagreed.", "By Löwdin's projections, P's p orbital along the axis of Vzz holds 1.18 electrons, and the two across it 1.20 each on average. These counts move charge from anions to cations, so they compare only between sites with like neighbours, and to about 0.03 electron. In our tests an imbalance of under 0.2 electron followed the gradient poorly.", "Where the asymmetry is near 1, Vzz's sign and axis say little.", "The remaining notes are on the crystal's structure and ground state.", "The crystal's relaxation began in space group R3 with 20 atoms in the primitive cell, and ended within 0.03 Å of the higher symmetry of space group R-3."]}, "run_times": {"this_property": ["r²SCAN single point with electric field gradients, 2 runs (20 atoms): 23 s (7×7×7 k-mesh) and 45 s (9×9×9 k-mesh) on 16 vCPUs (AMD EPYC).", "r²SCAN single point (20 atoms, 7×7×7 k-mesh): 35 s on 16 vCPUs (AMD EPYC).", "Together these used 27 vCPU-minutes."]}}